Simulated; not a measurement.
{"formula": "KUO3", "space_group": "Pm-3m", "property": "magnetic ground state among collinear orders", "method": {"name": "r²SCAN+U (U = 1 eV on uranium)", "program": "dft", "known_error": "On oxides and halides of Ce and uranium we have tested it on only two measured magnets, which are too few to give its error."}, "notes": ["The moments are spins alone, and a site's is that within a sphere whose radius is about 0.4 of its atom's shortest bond.", "The values with spin–orbit coupling rest on a further run, with no atom moved and the spins started along c. All the others leave it out. A small change in an actinide's spin doesn't show that the coupling matters little.", "The moments on uranium are the spins alone, without the orbital moment, which opposes the spin and is usually as large or larger. The real moments on uranium, and their order, may be quite different, or they may vanish.", "In our tests on UO₂, CeO₂ and CeF₃, the gap in r²SCAN+U was about 1 to 3 eV too narrow (against the measured gaps in Chen and Kaltsoyannis, J. Phys. Chem. C 126, 11426, 2022; Lukens et al., Chemical Science, 2023; and Itoh et al., Journal of Luminescence, 2009).", "With spin–orbit coupling a gap in r²SCAN+U is usually too narrow, so it needn't be nearer the real one than the gap without."], "caution": "Some of these results are doubtful; see the notes after them.", "values": {"magnetic_order": "antiferromagnetic", "kind_of_order_is_decided_in_this_method": true, "net_moment_μB_per_formula_unit": 0.0, "site_moments_μB": {"U": [0.93, -0.93]}, "with_spin_orbit": {"sizes_of_spin_moments_μB": {"U": 0.87}}, "without_it_on_the_same_k_points": {"sizes_of_spin_moments_μB": {"U": 0.93}}, "list_of_orders": [{"order": "the ground state's order (spins opposed in all of the U–U pairs at 4.31 Å)", "energy_meV_per_magnetic_atom": -15.8}, {"order": "spins opposed in 2/3 of the U–U pairs at 4.31 Å", "energy_meV_per_magnetic_atom": -10.5}, {"order": "spins opposed in half of the U–U pairs at 4.31 Å", "energy_meV_per_magnetic_atom": -7.9}, {"order": "spins opposed in 1/3 of the U–U pairs at 4.31 Å", "energy_meV_per_magnetic_atom": -5.3}, {"order": "parallel spins", "energy_meV_per_magnetic_atom": 0}]}, "structure": {"cell": {"a": 4.308}, "sites": [["K", "1a", 0, 0, 0], ["U", "1b", 0.5, 0.5, 0.5], ["O", "3c", 0, 0.5, 0.5]], "relaxed_in": "r²SCAN+U (U = 1 eV on uranium)", "starting_structure": "a calculated one from the Open Quantum Materials Database"}, "measured": ["The measured magnetic order is antiferromagnetic, in a G-type pattern, at low temperature (quoted by Bes et al., Journal of Synchrotron Radiation, 2022).", "The measured ordered moment of its U atoms is about 0.2 μB, at a low temperature, by neutron diffraction, on a powder (Berghe et al., Journal of Solid State Chemistry, 2004). In U the orbital moment opposes the spin and is often the larger, so the measured moment can't be compared with a calculated spin, and any nearness of the two is chance.", "A real order can be non-collinear, or repeat over a longer distance than any of the few arrangements that are calculated.", "An ordered moment that is measured by neutrons includes the orbital part, and in an antiferromagnet is lowered by zero-point fluctuations of the spins, while a calculated one is the spin within a sphere."], "ground_state": {"method": "r²SCAN+U", "program": "dft", "energy_above_hull_meV_per_atom": 0}, "notes_on_the_results": {"notes": ["By their coarse meshes of k-points, the list's energies can be several meV off.", "The crystal's relaxation began in space group R-3c with 10 atoms in the primitive cell, and ended within 0.03 Å of the higher symmetry of space group Pm-3m.", "Spins are opposed in all of the U–U pairs at 4.31 Å and in none at 6.09 Å. The spins form alternating (111) layers, 2.5 Å apart. The pairs that O bridges at over 140° are U–O–U at 4.31 Å (180°), all opposed.", "This is the lowest state found from six collinear starts. The list's distances and energies, per U, are from rougher runs with fewer k-points, on the structure relaxed from parallel spins. With the two compared states relaxed and with the full k-points, this state lies 15.8 meV per U below parallel spins. The list leaves out the state without moments, which lies at +871.", "The electrons with a U may settle in several states, and this is the lowest that a search found in this cell."]}}